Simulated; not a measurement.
{"formula": "La2MnAgN", "space_group": "P4/mmm", "property": "plasma frequency and Fermi velocity", "method": {"name": "r²SCAN", "program": "The DFT code and BoltzTraP2 26.3.1", "known_error": "In our tests on 28 metals, its plasma frequencies missed the measured ones by 13% in the median and were mostly too high, most of all in the magnets Fe and FeSn, at 1.7 and 2.6 times the measured."}, "notes": ["BoltzTraP2 interpolated the bands from 105 irreducible k-points. The sums over the Fermi surface are at 300 K, without spin–orbit coupling. The plasma frequency is Drude's, unscreened. All electrons are taken to have one mean free path λ, which isn't calculated. Correlations that make electrons heavier are left out.", "These are the figures of the magnetic order that is given, and can change much with that order.", "The remaining notes are on the crystal's structure and ground state.", "r²SCAN can give a metal moments that are too large, or that the real one lacks, and can choose the wrong order."], "structure": {"cell": {"a": 5.317, "c": 3.818}, "sites": [["La", "2e", 0, 0.5, 0.5], ["Mn", "1a", 0, 0, 0], ["Ag", "1c", 0.5, 0.5, 0], ["N", "1b", 0, 0, 0.5]], "relaxed_in": "r²SCAN", "starting_structure": "a calculated one from the Alexandria database"}, "values": {"plasma_frequency_eV": 3.05, "rms_fermi_velocity_1e5_m_per_s": 3.15, "resistivity_times_mean_free_path_1e-16_ohm_m2": 18.2, "lowest_plasma_frequency_eV": 2.87, "highest_plasma_frequency_eV": 3.13, "resistivity_times_mean_free_path_along_best_axis_1e-16_ohm_m2": 16.7, "resistivity_times_mean_free_path_along_worst_axis_1e-16_ohm_m2": 22.0}, "ground_state": {"method": "r²SCAN", "program": "dft", "energy_above_hull_meV_per_atom": 3, "magnetic_order": "antiferromagnetic"}, "notes_on_the_results": {"notes": ["The plasma frequency is 3.13 eV in the ab plane and 2.87 along c, with a root mean square of 3.05. On their own k-mesh, these sums have 0.78 states per eV and atom at the Fermi level.", "The resistivity times λ is 16.7 × 10⁻¹⁶ Ω m² in the ab plane and 22.0 along c, with a harmonic mean of 18.2."]}, "run_times": {"this_property": ["r²SCAN single point with band energies, 3 runs (10 atoms, 512 k-points, spin-polarised): from 17 s (bands at 105 k-points) to 47 s (bands at 320 k-points) on 16 vCPUs, summing to 86 s.", "BoltzTraP2, band interpolation and Boltzmann transport, 2 runs (10 atoms, 12 bands): 3 s (48 irreducible k-points) and 3 s (105 irreducible k-points) on 4 vCPUs (AMD EPYC).", "Together these used 23 vCPU-minutes."]}}